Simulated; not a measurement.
{"formula": "Mg5Zn3", "space_group": "P6_3/mcm", "property": "optical response and colour of a metal", "method": {"name": "r²SCAN", "program": "dft", "known_error": "In our tests on 21 metals, its reflectance near 633 nm missed the measured one by 4 percentage points in the median, but by 19 to 28 in copper, TiN and AuAl₂, and in an earlier test by 38 in VN."}, "notes": ["The spectrum is that of independent particles, without local fields or spin–orbit coupling. The free electrons' damping isn't calculated, but taken as 0.1 eV. The transitions between bands are smeared by 0.1 eV, and their lifetimes, which would smooth peaks and dips, are left out.", "A reflectance is a flat surface's at normal incidence, and the colour is that of its mirror reflection in daylight. They and ε are means over polarisations. The film is free-standing and has that mean ε, and the sunlight is AM1.5G. The sphere is far smaller than the wavelength, and a value for a range is a mean over photon energy.", "The lowest plasmon is taken as the first energy at which ε₁ rises through zero with an ε₂ under 2, or under 5 if that zero is sharp. The strongest peak of energy loss can lie far higher. Over 8 eV ε₁ often grazes zero, so the plasmon can be many eV wide, and another zero could have counted. Its energy hasn't been tested against measurement."], "caution": "The crystal's structure or ground state is in some doubt; see the notes after the results.", "structure": {"cell": {"a": 7.926, "c": 5.634}, "sites": [["Mg", "4d", "1/3", "2/3", 0], ["Mg", "6g", 0.2469, 0, 0.25], ["Zn", "6g", 0.6017, 0, 0.25]], "relaxed_in": "r²SCAN", "starting_structure": "a calculated one, made by putting other elements into a structure from the Materials Project or the Crystallography Open Database and relaxing it with the learned potential PET-OMat"}, "values": {"unscreened_plasma_energy_of_free_electrons_eV": 5.15, "least_unscreened_plasma_energy_over_polarisations_eV": 5.03, "polarisation_of_plasmon_and_onset": "none, as they are those of the mean ε", "lowest_plasmon_eV": 11.6, "interband_onset_eV": null, "reflectance_percent": {"450 nm": 87, "550 nm": 87, "633 nm": 86, "650 nm": 86}, "permittivity_at_633_nm": {"ε1": -34, "ε2": 17}, "interband_ε2": {"0.5 eV": 187, "0.75 eV": 155, "1 eV": 93, "1.25 eV": 62, "1.5 eV": 36, "2 eV": 16, "3 eV": 4.3, "5 eV": 1.2}, "plasmonic_quality_−ε1/ε2_at_633_nm": 2.0, "colour_CIELAB": {"L*": 95, "a*": 0, "b*": 0, "C*": 0}, "sunlight_absorbed_by_an_opaque_piece_percent": 14, "daylight_through_a_10_nm_film_percent": 18, "width_of_hyperbolic_range_eV": 0.0, "absorption_of_a_small_sphere_in_water_um2_per_um3": {"400 to 700 nm": 5.6, "700 to 1350 nm": 1.3}, "mean_interband_ε2_from_800_to_2500_nm": 102}, "ground_state": {"method": "r²SCAN", "program": "dft", "energy_above_hull_meV_per_atom": 31, "magnetic_order": "none"}, "notes_on_the_results": {"notes": ["The free electrons' plasma energy is 5.15 eV (5.0 across c and 5.4 along c). With the transitions between bands, the lowest plasmon lies at 11.60 eV, where the mean ε₁ rises through zero and ε₂, with the free electrons' part, is 0.25.", "The mean ε₂ of the transitions between bands is already over 1 at 0.3 eV, the lowest energy that is looked at, so no onset is given. A clear window, in which it stays under 1 just above the plasmon, is looked for only where the plasmon lies under 5 eV.", "At 633 nm, depending on the polarisation, it reflects 86% across c and 88% along c, a contrast of 3 points by the unrounded values.", "The absorption of a small sphere of it in water has no strong, clear peak between 0.5 and 5 eV, but rises to 214 μm² per μm³ by 5 eV. The sphere's plasmon needs ε₁ near −3.5 and a small ε₂.", "The remaining notes are on the crystal's structure and ground state.", "Learned potentials relaxed some other structures of this formula and put them higher, and DFT didn't calculate them, so one may still be lower."]}, "run_times": {"this_property": ["r²SCAN single point with independent-particle optics (16 atoms, 288 k-points, 177 bands, k·p interpolation between the k-points): 2.8 min on 4 vCPUs (AMD EPYC)."]}}